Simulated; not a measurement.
{"formula": "KLiHfO3", "space_group": "Cmcm", "property": "effective masses", "method": {"name": "r²SCAN without spin–orbit coupling or phonons, as the bare bands' conductivity masses, averaged over each edge's carriers at 300 K", "program": "The DFT code and BoltzTraP2 26.3.1", "known_error": "We have no test on bands as narrow as its holes', whose masses depend strongly on the functional, and whose real carriers often hop as small polarons, while in our tests the electrons' masses of 12 semiconductors were 8% off HSE06's."}, "notes": ["A carrier's mass is the harmonic mean over directions.", "The distance to the next band is the least at one k-point, among the states within 0.1 eV of the edge.", "Values are capped at 50 mₑ. A heavier mass is only rough, and the interpolation's noise can make it far too light.", "Coordinates of k are in the reciprocal axes of the conventional cell.", "The remaining notes are on the crystal's structure and ground state.", "The gap in r²SCAN is typically 20 to 30% too narrow, by our tests."], "values": {"electron_mass_mₑ": 0.87, "electron_masses_by_direction_mₑ": {"along c": 0.47, "along a": 0.76, "along b": "over 50"}, "electron_density_of_states_mass_mₑ": 2.6, "effective_density_of_conduction_states_at_300_K_per_cm3": 1e+20, "conduction_bottom_at": "zone-boundary point k = (0.5, 0.5, 0)", "distance_to_the_next_conduction_band_eV": 1.1, "hole_mass_mₑ": 4.0, "hole_masses_by_direction_mₑ": {"along a": 2.6, "along b": 3.3, "along c": 14}, "hole_density_of_states_mass_mₑ": 12, "effective_density_of_valence_states_at_300_K_per_cm3": 9.8e+20, "valence_top_at": "near k = (0.17, 0, 0.33)", "distance_to_the_next_valence_band_eV": 0.0}, "structure": {"cell": {"a": 3.241, "b": 11.891, "c": 8.331}, "sites": [["K", "4c", 0, 0.2742, 0.25], ["Li", "4c", 0, 0.5552, 0.25], ["Hf", "4a", 0, 0, 0], ["O", "4c", 0, 0.9701, 0.25], ["O", "8f", 0, 0.3905, 0.5424]], "relaxed_in": "r²SCAN", "starting_structure": "a calculated one from the Alexandria database"}, "ground_state": {"method": "r²SCAN", "program": "dft", "energy_above_hull_meV_per_atom": 24, "magnetic_order": "none"}, "notes_on_the_results": {"notes": ["Electrons, whose edge lies at the zone-boundary point k = (0.5, 0.5, 0): 0.47 mₑ along c, 0.76 along a and 4200 along b, with a harmonic mean of 0.87. Their density-of-states mass, with all bands and valleys, is 2.59 mₑ. At the edge's own wavevector, the next band lies 1.22 eV higher. Among the states within 0.1 eV of the edge, that vertical distance falls to about 1.10 eV."]}, "run_times": {"this_property": ["r²SCAN single point with band energies, 2 runs (12 atoms, 81 k-points): 6 s (bands at 71 k-points) and 11 s (bands at 2 k-points) on 4 vCPUs.", "r²SCAN single point with band energies, 5 runs (12 atoms, 81 k-points): from 5 s (bands at 195 k-points) to 11 s (bands at 320 k-points) on 16 vCPUs, summing to 43 s.", "BoltzTraP2, band interpolation and Boltzmann transport (12 atoms, 7 bands, 761 irreducible k-points): 33 s on 4 vCPUs (AMD EPYC).", "Together these used 15 vCPU-minutes."]}}